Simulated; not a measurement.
{"formula": "ZnTe", "space_group": "P-3m1", "property": "one free layer's structure and bands, and the energy to peel it off the crystal", "method": {"name": "r²SCAN+rVV10, with HSE06 for the gap that is marked so", "program": "dft", "known_error": "In our tests its exfoliation energies lay within the wide scatter of measurements for three crystals and 35% under the one measurement for a fourth, the gaps of 11 monolayers were on average a fifth narrower than tunnelling spectra give on a substrate (which itself narrows them), and the ionisation energies of three dichalcogenides were within 0.15 eV of the usual values on a substrate, so that with the narrow gaps their affinities came out 0.4 to 0.6 eV too large, while wide-gap BN's ionisation energy was 1.5 eV too small. Those tests were all without HSE06."}, "notes": ["The layer's other figures leave out spin–orbit coupling.", "The shortest contact between the crystal's layers is Te–Te.", "The layer was relaxed with about 14 Å of vacuum between its images, keeping its symmetry, and wasn't tested for distortions or unstable vibrations. Its cell is converged to about 0.3% by its stress, with any steps made between relaxations in fixed cells.", "The space group and the ground state are the bulk crystal's, as are the sizes of the errors in the later notes, though their warnings about the method hold for the layer too.", "The remaining notes are on the crystal's structure and ground state.", "The gap in r²SCAN+rVV10 is typically 20 to 30% too narrow, by our tests.", "With spin–orbit coupling a gap in r²SCAN+rVV10 is usually too narrow, so it needn't be nearer the real one than the gap without."], "caution": "Some of these results are doubtful; see the notes after them.", "structure": {"free_layer": {"layer_group_in_its_standard_setting": "p-3m1", "cell": {"a": 4.269, "b": 4.269, "gamma": 120.0}, "columns": ["element", "x", "y", "height_Å"], "atoms": [["Zn", 0.3333, 0.6667, -0.913], ["Zn", 0.6667, 0.3333, 0.913], ["Te", 0.6667, 0.3333, -1.866], ["Te", 0.3333, 0.6667, 1.866]], "relaxed_in": "r²SCAN+rVV10"}, "bulk_crystal": {"cell": {"a": 4.269, "c": 7.158}, "sites": [["Zn", "2d", "1/3", "2/3", 0.1275], ["Te", "2d", "1/3", "2/3", 0.7391]], "relaxed_in": "r²SCAN+rVV10", "starting_structure": "a calculated one from the Alexandria database"}}, "values": {"exfoliation_energy_meV_per_Å2": 15.6, "exfoliation_energy_meV_per_atom": 62, "exfoliation_energy_from_a_better_stacking_meV_per_Å2": 15.8, "layer_band_gap_eV": 1.41, "layer_gap_is_direct": true, "layer_valence_top_at": "Γ", "layer_conduction_bottom_at": "Γ", "layer_band_gap_hse06_eV": 1.94, "layer_band_gap_with_spin_orbit_eV": 1.13, "layer_ionisation_energy_eV": 5.28, "layer_electron_affinity_eV": 3.87, "layer_magnetic_order": "none", "layer_thickness_between_outermost_nuclei_Å": 3.73, "layer_strain_when_freed_percent": 0.0, "layer_spacing_in_the_crystal_Å": 7.16, "shortest_contact_between_layers_Å": 4.22}, "ground_state": {"method": "r²SCAN+rVV10", "program": "dft", "energy_above_hull_meV_per_atom": 106, "magnetic_order": "none"}, "notes_on_the_results": {"notes": ["By an estimate from runs of rigid layers, the crystal would gain 0.2 meV/Å² by sliding its layers to another stacking.", "Where the edges lie is less sure than the gap, since other valleys may come close.", "In HSE06, by the DFT code, at the same positions and without spin–orbit coupling, the layer's gap is 1.94 eV, direct or nearly so. The crystal's gap in HSE06 is 1.75 eV.", "In the DFT code's r²SCAN+rVV10, the layer's gap is 1.13 eV with spin–orbit coupling and 1.41 eV without.", "The remaining notes are on the crystal's structure and ground state.", "The crystal lies 106 meV per atom above another structure of this formula, a measured one (COD 1540181) in space group F-43m."]}, "run_times": {"this_property": ["r²SCAN+rVV10 single point, 7 runs (4 atoms): from 4 s to 7 s (both of those: 144 k-points) on 4 vCPUs (AMD EPYC), summing to 38 s.", "r²SCAN+rVV10 relaxation in a fixed cell (4 atoms, 36 k-points, cell with vacuum, 3 steps): 6 s on 4 vCPUs (AMD EPYC).", "r²SCAN+rVV10 single point with band energies, 4 runs (4 atoms, 36 k-points, cell with vacuum): from 5 s (bands at 8 k-points) to 11 s (bands at 50 k-points) on 4 vCPUs (AMD EPYC), summing to 30 s.", "HSE06 single point, 2 runs (4 atoms): 11 s (196 k-points) and 13 s (98 k-points, cell with vacuum) on 16 vCPUs (AMD EPYC).", "r²SCAN+rVV10+SOC single point with band energies (4 atoms, 36 k-points, bands at 8 k-points, cell with vacuum): 11 s on 4 vCPUs (AMD EPYC).", "r²SCAN+rVV10+SOC single point with band energies (4 atoms, 36 k-points, with a search for the band edges over many further k-points, cell with vacuum): 7 s on 16 vCPUs (AMD EPYC).", "Together these used 14 vCPU-minutes."]}}